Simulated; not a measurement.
{"step": "CH3C(CH2)OH* → CH3C(CH)OH* + H*", "face": "Rh(111)", "about": "Part of a network of reactions for the thermal atomic layer deposition of Rh on itself. The slab was cut from the crystal at rev-vdW-DF2's lattice (a = 3.811 Å), and is 6.6 Å thick, with its lowest 50% of atoms held. In rev-vdW-DF2's tests of this slab with Cl, CO and an adatom, a finer k-mesh than the energies' moved an energy of adsorption by up to 0.01 eV (0.6%), a wider cell (where the site was the same) by 0.04 eV (2.1%), and more held layers by 0.06 eV (3.0%), where the percentages are of those energies' mean size. The clean slab has no moment in rev-vdW-DF2, but r²SCAN+rVV10 has a magnetic state that is 3 meV an atom lower, which isn't used.", "method": "Plane-wave PAW DFT in our DFT code. rev-vdW-DF2 made the structures and vibrations, from starts that learned potentials proposed, and r²SCAN+rVV10, optB88-vdW and RPBE are single points on those structures. optB88-vdW is close kin to rev-vdW-DF2, so their agreement shows little, and RPBE has no dispersion, so it binds large fragments too weakly. A star marks what is adsorbed. Each fragment is alone in its cell on a clean face, where a film that grows is crowded and rough. Energies are electronic, with no zero-point energy unless they say so. The slab is Rh64, with its lowest 32 atoms held, in a cell of 1.01 nm² by 25 Å, with a dipole correction. Its k-mesh is 2×2 shifted for structures and 3×3 shifted for energies, which are extrapolated from a Gaussian smearing of 0.2 eV. Each energy had a search for lower electronic states. rev-vdW-DF2's also tested for a magnet, and the other methods have spin only where it found one. Wavenumbers are with the slab held still, so by the reduced mass the stretch of a bond to one of its atoms is too low, by up to about half where that atom is much the lighter. Reactants and products are each at their lowest found, and apart, from runs that aren't among those timed here. Free molecules and solids were relaxed in rev-vdW-DF2 too, in cells and meshes of their own, and each method has one cutoff for them and the slab. Atoms count as bonded within 1.22 times the sum of their covalent radii plus 0.1 Å, and hollows of different stacking aren't told apart.", "search": "The learned potential PET-MAD began 18 scans and 40 guesses with the bonds half made, and refined the lowest, which it also tried at 24 other places. Another learned potential climbed from 32 copies of the lowest tops. DFT tried 3 of the lowest paths, and a lower one may exist. Moves between sites and conformers are taken to be faster than the step. One calculator jumped between all these structures, which is the likely cause of any warning on its trajectory's energy.", "known_errors": ["Against 15 barriers of small molecules on Ru, Rh, Ir and NiAl, derived from measurements (three are those of functionals that match molecular beams, one of them RPBE), the mean absolute error was 0.41 eV (46% of the mean size) in rev-vdW-DF2, 0.50 (55%) in r²SCAN+rVV10, 0.35 (39%) in optB88-vdW and 0.16 (18%) in RPBE. On average rev-vdW-DF2 put the 7 from the gas 0.56 eV (77%) too low, the 5 splittings on the surface 0.29 eV (31%) too low and the 3 recombinations 0.28 eV (22%) too high. In rev-vdW-DF2, 29 differences between them of over 0.2 eV (0.87 on average) were 58% off, and 86% had the right sign. So rev-vdW-DF2 missed our pass mark (0.2 eV and 25%, with differences under 50% off and 85% right in sign). RPBE met it. Trends between faces are barely tested. No measured case had a halogen, a precursor or a large ligand, or was on Mo or a silicide.", "A random 162 steps were searched again on PET-MAD alone, about three times as hard and from another seed. In rev-vdW-DF2 its top was over 0.1 eV lower (about 14% of a typical barrier) in 24, and that much higher in 11. Only 10 of the lower ones were converged saddles that lead to the products, and those were at most 0.5 eV lower.", "As a test of the program alone, VASP made r²SCAN+rVV10 single points on the same structures for 1099 steps of smaller fragments without spin. Its barriers differed from our DFT code's by a mean 0.004 eV (0.6% of their mean size), and by at most 0.03."], "outcome": "The top is a saddle that was converged on DFT's forces, with a negative curvature along its mode. DFT relaxations from its two sides gave the structures before and after it. Those could stop at 0.05 eV/Å, so either may be a shelf and no true minimum.", "top_above_the_reactants_eV": {"rev-vdW-DF2": 0.38, "r²SCAN+rVV10": 0.32, "optB88-vdW": 0.5, "RPBE": 0.46, "range": "0.18 eV, 43% of their mean size (0.18 eV without RPBE)"}, "top_above_the_free_molecule_eV": {"rev-vdW-DF2": -0.97, "r²SCAN+rVV10": -1.33, "optB88-vdW": -0.84, "RPBE": 0.36, "range": "1.69 eV, 193% of their mean size (0.49 eV without RPBE)", "signs": "differ, but only by RPBE's"}, "reaction_energy_eV": {"rev-vdW-DF2": -0.17, "r²SCAN+rVV10": -0.28, "optB88-vdW": -0.04, "RPBE": -0.09, "range": "0.24 eV, 166% of their mean size (0.24 eV without RPBE)", "signs": "agree"}, "rates": {"about": "By transition-state theory, at kT/h over the highest in free energy of the top and the two sides, with no tunnelling, diffusion or count of equivalent paths. Where two fragments meet, a constant is per site, and is to be multiplied by both coverages. The adsorbate's atoms vibrate harmonically on a rigid slab, with imaginary modes and those under 50 cm⁻¹ raised to that, which understates the entropy of what is loosely bound.", "°C": [200, 300, 400], "forward": {"rev-vdW-DF2_zero_point_change_to_the_top_eV": -0.14, "rev-vdW-DF2_prefactor_over_the_top_at_300_°C_per_s": "7.6e+12", "log10_rate_constant_per_s": {"rev-vdW-DF2": [10.2, 10.8, 11.1], "r²SCAN+rVV10": [10.9, 11.3, 11.6], "optB88-vdW": [9.0, 9.7, 10.2], "RPBE": [9.4, 10.1, 10.5], "range": [1.9, 1.6, 1.4], "range_without_RPBE": [1.9, 1.6, 1.4]}}, "backward": {"rev-vdW-DF2_zero_point_change_to_the_top_eV": 0.0, "rev-vdW-DF2_prefactor_over_the_top_at_300_°C_per_s": "9.8e+12", "log10_rate_constant_per_s": {"rev-vdW-DF2": [7.0, 8.1, 8.9], "r²SCAN+rVV10": [6.5, 7.7, 8.5], "optB88-vdW": [7.1, 8.2, 8.9], "RPBE": [7.0, 8.1, 8.9], "range": [0.6, 0.5, 0.4], "range_without_RPBE": [0.6, 0.5, 0.4]}}, "from_the_gas": {"about": "Of an ideal gas that is trapped at every collision, and then either leaves or takes this step, on 15 sites a nm².", "collisions_per_site_and_s_at_10_Pa": [11000.0, 9600.0, 8900.0], "log10_chance_per_collision": {"rev-vdW-DF2": [0.0, 0.0, 0.0], "r²SCAN+rVV10": [0.0, 0.0, 0.0], "optB88-vdW": [0.0, 0.0, 0.0], "RPBE": [-7.9, -7.3, -6.9], "range": [7.9, 7.3, 6.9], "range_without_RPBE": [0.0, 0.0, 0.0]}}}, "in_rev-vdW-DF2": {"apart": {"CH3C(CH2)OH*": "C to 1 Rh (×2); O to 1 Rh", "CH3C(CH)OH*": "C to 3 Rh; C to 1 Rh; O to 1 Rh", "H*": "H to 3 Rh"}, "along_the_path": {"before": {"eV_against_the_top_on_the_structures_mesh": -0.34, "parting_C1–H3_Å": 1.13, "bonded": "C to 2 Rh; C to 1 Rh; O to 1 Rh"}, "top": {"eV_against_the_top_on_the_structures_mesh": 0.0, "parting_C1–H3_Å": 1.59, "bonded": "C to 3 Rh; H to 1 Rh; C to 1 Rh; O to 1 Rh"}, "after": {"eV_against_the_top_on_the_structures_mesh": -0.54, "parting_C1–H3_Å": 3.0, "bonded": "C to 3 Rh; H to 3 Rh; C to 1 Rh; O to 1 Rh"}}, "at_the_top": {"bonds_to_the_slab_Å": {"C1–Rh(s)": [2.04, 2.15, 2.51], "H3–Rh(s)": [1.62], "C4–Rh(s)": [2.12], "O9–Rh(s)": [2.28]}, "own_bonds_Å": {"C1–C4": 1.44, "C4–C5": 1.5, "C4–O9": 1.43}, "bader_charge_e": -0.13, "bader_charges_e": {"C1": -0.23, "C4": 0.37, "C5": 0.03, "O9": -1.02}, "work_function_eV": {"clean": 5.43, "with_it": 4.5}, "d_band_centre_of_the_bonded_atoms_when_clean_eV": -1.77, "largest_move_of_a_slab_atom_Å": 0.16, "wavenumbers_cm-1": "800i 97 128 155 223 254 258 357 405 471 520 541 604 755 840 960 1007 1039 1122 1162 1350 1359 1423 1428 1858 2885 2919 2982 3030 3490", "structure_Å": "C1 0.00 0.00 1.64; H2 0.03 -0.96 2.18; H3 1.50 0.53 1.76; C4 -0.94 0.97 2.14; C5 -1.92 0.67 3.23; H6 -2.80 1.32 3.16; H7 -1.45 0.81 4.22; H8 -2.27 -0.37 3.15; O9 -0.42 2.30 2.21; H10 -1.17 2.91 2.42; Rh(s) 1.32 0.45 0.15; Rh(s) -0.09 -1.90 0.00; Rh(s) -1.47 0.49 0.15; Rh(s) -0.08 2.84 0.02"}}, "notes": ["No barrier was sought between the gas and its adsorbed state."], "run_times": ["a search for a fragment's poses with the learned potential PET-MAD (74 atoms): 200 s on 16 vCPUs (AMD EPYC).", "a search for a step's saddles with the learned potential PET-MAD (74 atoms): 302 s on 16 vCPUs (AMD EPYC).", "rev-vdW-DF2 search for a saddle and its ends in our DFT code, with the learned potential PET-MAD choosing the steps (74 atoms): 487 s on 16 vCPUs (AMD EPYC).", "rev-vdW-DF2 relaxation of a slab in our DFT code (64 atoms): 27 s on 16 vCPUs (AMD EPYC).", "rev-vdW-DF2 single point on a slab in our DFT code, with a search for lower electronic states, 3 runs (64 to 74 atoms): 18 to 278 s each on 16 vCPUs (AMD EPYC).", "r²SCAN+rVV10 single point on a slab in our DFT code, with a search for lower electronic states, 2 runs (64 to 74 atoms): 101 to 140 s each on 16 vCPUs (AMD EPYC).", "optB88-vdW single point on a slab in our DFT code, with a search for lower electronic states, 2 runs (64 to 74 atoms): 40 to 56 s each on 16 vCPUs (AMD EPYC).", "RPBE single point on a slab in our DFT code, with a search for lower electronic states, 2 runs (64 to 74 atoms): 29 to 38 s each on 16 vCPUs (AMD EPYC).", "searches for saddles and their ends with a learned potential, and not DFT (74 atoms): 33 s on one shared H100.", "rev-vdW-DF2 force constants of an adsorbate by finite differences in our DFT code, 2 runs (74 atoms): 367 to 373 s each on 16 vCPUs (AMD EPYC)."]}